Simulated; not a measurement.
{"material": "amorphous Al₀.₈Er₀.₂O₁.₅ on Si", "family": "amorphous insulators on silicon, germanium and other cubic channels", "design": {"channel": "Si", "host": "Al", "guest": "Er", "share": 0.2, "nitrogen": 0}, "what": "one periodic stack of amorphous Al₀.₈Er₀.₂O₁.₅ and Si(001), with two interfaces", "formula": "Al40Er10O91Si88", "method": "A stack is periodic, with two abrupt interfaces on Si(001), and has no native oxide, interlayer, hydrogen or fixed charge. The insulator has just enough extra anions to take the electrons of the faces' cut bonds. The insulator was melted and quenched between the faces by the learned potential PET-MAD, with every mass set to 25 u, under restraints that keep the channel whole, its back bonds free of anions, the anions apart and the film unpolarised. Then r²SCAN relaxed it for up to about eight steps at one k-point, with the channel's inner planes held, and lined up the two sides by the potentials at their atoms. The insulator's edges are medians over 6 cells of the glass alone, which PET-MAD quenched and r²SCAN relaxed. They are from PBE0 with 1/ε∞ of exact exchange, in one snapshot of PET-MAD's zero-point and 300 K vibrations. The channel's edges are HSE06's at r²SCAN's lattice, with the valence edge raised as spin–orbit coupling raises r²SCAN's. The code is our DFT code, but for the channel's lattice and spin–orbit shift and the glass's ε∞, which are VASP's.", "check_against_measurements": {"summary": "This method failed its check, against internal photoemission from one group on 12 channels and photoemission from seven groups on silicon. Between channels, a change in the insulator's conduction edge over the channel's valence edge was 0.68 eV off (root mean square), where 0.5 was allowed and predicting no change gives 0.70. A change of insulator was 0.69 eV off for electrons, against 0.64, and 0.87 for holes, against 0.92. Without silica, both were about twice as far off as predicting no change. Against internal photoemission, the conduction edges of insulators other than silica lay 0.5 eV too low on silicon, on average, and 0.5 eV too high on germanium. Barriers for holes were 0.7 eV too high on average, and Al₂O₃'s and HfO₂'s on silicon 0.9 to 2.3 eV too high. Nine of the alloy channels weren't compared, SiGe among them. The channel's gap, which the barrier for electrons subtracts, is unchecked, as are the density, the permittivity and the bonds.", "properties": {}}, "known_limit": "Where our DFT code holds a lanthanide's 4f shell in the core, it uses pslibrary's PAW files with an added f projector. That projector was set by agreement with VASP, so a repeat in VASP isn't wholly independent.", "caveats": ["The potential feels no long-range field, and it sets where the ions near the interface end up, and so the interface's dipole. Melting eight pairs again in r²SCAN moved their mean barriers by up to 0.7 eV, and the standard errors leave that out.", "A stack has a gap if r²SCAN gives it over 0.3 eV at its one k-point. The others are averaged in, and the mean is unsound if they are the majority.", "The learned potential treated Er as Y. DFT has Er with its 4f shell in the core, so the edges leave out any 4f levels.", "By our own rule, a cell is partly crystallised if its cations' strongest Bragg peak is over half a perfect crystal's. Glassy ones have 0.15 to 0.4 of it, and some lie between.", "The hybrid's gaps of these glasses can miss those of real films by about 2 eV either way. Silica's is 9.9 eV against a measured 8.9 (Afanas'ev and Stesmans, 2000)."], "why_null": "On silicon, melts by this potential put the conduction edges of Al₂O₃, AlN and ZrO₂ 0.9 to 1.7 eV below those from internal photoemission, so such melts' barriers are left null where the cations are mostly Al or mostly Zr.", "against_photoemission": "This very pair wasn't compared. In the check's Al₂O₃ on Si, the insulator's conduction edge over the channel's valence edge is 1.37 eV below the median of 4 series of measurements (whose values span 0.6 eV), and the barrier for holes is 1.87 eV above the median of 6 series of measurements (whose values span 1.0 eV). This design may miss by another amount.", "this_stack": {"electron_barrier_ev": null, "hole_barrier_ev": null, "r2scan_gap_at_one_k_point_ev": 1.152}, "mean_of_all_stacks": {"electron_barrier_ev": null, "hole_barrier_ev": null, "percent_with_a_gap": 100.0}, "partly_crystallised": false, "strongest_bragg_peak_of_the_cations": 0.263, "mean_atom_of_the_channel_faces": {"bonds_to_insulator_anions": 2.0, "bonds_to_insulator_cations": 0.0, "bonds_along_the_face": 0.0, "share_with_under_four_bonds": 0.0}, "largest_force_left_ev_angstrom": 0.066, "quench_ps": 13.8, "structure_from_learned_potential": {"lattice_angstrom": [[10.88, 0.0, 0.0], [0.0, 10.88, 0.0], [0.0, 0.0, 30.819]], "sites_fractional": [["Si", 0.9712, 0.9825, 0.4422], ["Si", 0.2675, 0.2674, 0.441], ["Si", 0.9655, 0.4903, 0.4483], ["Si", 0.2822, 0.7678, 0.4448], ["Si", 0.4729, 0.9914, 0.4468], ["Si", 0.7719, 0.2626, 0.4433], ["Si", 0.4797, 0.4704, 0.4426], ["Si", 0.7605, 0.7752, 0.4447], ["Si", 0.1206, 0.3849, 0.4027], ["Si", 0.3726, 0.1254, 0.3972], ["Si", 0.126, 0.8722, 0.4025], ["Si", 0.3812, 0.6238, 0.3993], ["Si", 0.6269, 0.3699, 0.3988], ["Si", 0.8765, 0.1272, 0.3968], ["Si", 0.6203, 0.884, 0.4012], ["Si", 0.8663, 0.6292, 0.4005], ["Si", 0.004, 0.2545, 0.3547], ["Si", 0.2458, 0.9979, 0.3546], ["Si", 0.0014, 0.7482, 0.3557], ["Si", 0.2481, 0.5035, 0.3552], ["Si", 0.5018, 0.2473, 0.3534], ["Si", 0.7472, 0.0019, 0.3541], ["Si", 0.5036, 0.7519, 0.3548], ["Si", 0.7478, 0.5002, 0.3544], ["Si", 0.125, 0.125, 0.3089], ["Si", 0.375, 0.375, 0.3089], ["Si", 0.125, 0.625, 0.3089], ["Si", 0.375, 0.875, 0.3089], ["Si", 0.625, 0.125, 0.3089], ["Si", 0.875, 0.375, 0.3089], ["Si", 0.625, 0.625, 0.3089], ["Si", 0.875, 0.875, 0.3089], ["Si", 0.0, 0.0, 0.2648], ["Si", 0.25, 0.25, 0.2648], ["Si", 0.0, 0.5, 0.2648], ["Si", 0.25, 0.75, 0.2648], ["Si", 0.5, 0.0, 0.2648], ["Si", 0.75, 0.25, 0.2648], ["Si", 0.5, 0.5, 0.2648], ["Si", 0.75, 0.75, 0.2648], ["Si", 0.125, 0.375, 0.2206], ["Si", 0.375, 0.125, 0.2206], ["Si", 0.125, 0.875, 0.2206], ["Si", 0.375, 0.625, 0.2206], ["Si", 0.625, 0.375, 0.2206], ["Si", 0.875, 0.125, 0.2206], ["Si", 0.625, 0.875, 0.2206], ["Si", 0.875, 0.625, 0.2206], ["Si", 0.0, 0.25, 0.1765], ["Si", 0.25, 0.0, 0.1765], ["Si", 0.0, 0.75, 0.1765], ["Si", 0.25, 0.5, 0.1765], ["Si", 0.5, 0.25, 0.1765], ["Si", 0.75, 0.0, 0.1765], ["Si", 0.5, 0.75, 0.1765], ["Si", 0.75, 0.5, 0.1765], ["Si", 0.125, 0.125, 0.1324], ["Si", 0.375, 0.375, 0.1324], ["Si", 0.125, 0.625, 0.1324], ["Si", 0.375, 0.875, 0.1324], ["Si", 0.625, 0.125, 0.1324], ["Si", 0.875, 0.375, 0.1324], ["Si", 0.625, 0.625, 0.1324], ["Si", 0.875, 0.875, 0.1324], ["Si", 0.0011, 0.0028, 0.0888], ["Si", 0.2522, 0.2488, 0.0868], ["Si", 0.0023, 0.5012, 0.0878], ["Si", 0.2527, 0.7458, 0.088], ["Si", 0.4991, 0.0063, 0.0885], ["Si", 0.754, 0.2446, 0.0881], ["Si", 0.4977, 0.507, 0.0886], ["Si", 0.75, 0.7464, 0.0882], ["Si", 0.1341, 0.3829, 0.0432], ["Si", 0.3813, 0.1296, 0.0408], ["Si", 0.1289, 0.8774, 0.0474], ["Si", 0.3824, 0.6325, 0.0401], ["Si", 0.6235, 0.375, 0.0492], ["Si", 0.8844, 0.1253, 0.041], ["Si", 0.6263, 0.8796, 0.0476], ["Si", 0.8784, 0.6255, 0.0429], ["Si", 0.9996, 0.2716, 0.9986], ["Si", 0.2719, 0.9771, 0.0025], ["Si", 0.9832, 0.7815, 0.0032], ["Si", 0.2721, 0.4916, 0.9967], ["Si", 0.4849, 0.2872, 1.0], ["Si", 0.7672, 0.979, 0.0024], ["Si", 0.4922, 0.7847, 0.9985], ["Si", 0.7751, 0.4636, 0.0068], ["O", 0.3773, 0.8784, 0.9863], ["O", 0.1976, 0.0303, 0.9617], ["Er", 0.196, 0.6021, 0.8187], ["O", 0.5641, 0.1126, 0.6764], ["Al", 0.4174, 0.1283, 0.7047], ["O", 0.4804, 0.5078, 0.6657], ["O", 0.3662, 0.4957, 0.8303], ["Al", 0.9801, 0.948, 0.5372], ["O", 0.0902, 0.4861, 0.7754], ["O", 0.8461, 0.966, 0.5642], ["O", 0.1041, 0.0821, 0.8748], ["O", 0.0659, 0.6685, 0.8716], ["Al", 0.4478, 0.8359, 0.5892], ["O", 0.3257, 0.2011, 0.906], ["O", 0.1022, 0.0325, 0.5603], ["Al", 0.6777, 0.7025, 0.5433], ["Al", 0.678, 0.7242, 0.7963], ["O", 0.9735, 0.5393, 0.5008], ["Er", 0.2171, 0.0483, 0.6163], ["O", 0.7408, 0.4812, 0.8809], ["Er", 0.128, 0.5141, 0.7055], ["Al", 0.9585, 0.6488, 0.5528], ["Al", 0.692, 0.1106, 0.9103], ["O", 0.2507, 0.6601, 0.6689], ["O", 0.7005, 0.2626, 0.8915], ["Al", 0.119, 0.1674, 0.5265], ["Al", 0.9483, 0.1062, 0.8614], ["O", 0.5929, 0.8387, 0.5609], ["Al", 0.6897, 0.4457, 0.779], ["Al", 0.902, 0.399, 0.5288], ["O", 0.0886, 0.9851, 0.7361], ["Al", 0.8701, 0.4741, 0.6313], ["Er", 0.874, 0.9277, 0.77], ["O", 0.2454, 0.7015, 0.4903], ["O", 0.6757, 0.9619, 0.7364], ["O", 0.2696, 0.1084, 0.6838], ["O", 0.8342, 0.72, 0.9061], ["O", 0.6963, 0.017, 0.9578], ["O", 0.7034, 0.7176, 0.4881], ["Er", 0.1749, 0.9795, 0.8084], ["Al", 0.9442, 0.2208, 0.6729], ["Al", 0.6257, 0.3888, 0.9209], ["O", 0.9629, 0.3439, 0.6388], ["Al", 0.7968, 0.6193, 0.7062], ["Al", 0.5259, 0.9084, 0.7467], ["Al", 0.0901, 0.6193, 0.9264], ["O", 0.4922, 0.447, 0.8944], ["O", 0.0451, 0.0996, 0.6591], ["O", 0.4469, 0.2478, 0.6203], ["O", 0.2393, 0.2202, 0.5699], ["Al", 0.3816, 0.2992, 0.5697], ["O", 0.0261, 0.2578, 0.721], ["Al", 0.6031, 0.442, 0.5331], ["Al", 0.7298, 0.0265, 0.6867], ["O", 0.5623, 0.041, 0.8867], ["Al", 0.5972, 0.7967, 0.6648], ["O", 0.7486, 0.3893, 0.5379], ["O", 0.6944, 0.6711, 0.6652], ["O", 0.1238, 0.6381, 0.5827], ["O", 0.9733, 0.4982, 0.9233], ["O", 0.7822, 0.7192, 0.7518], ["O", 0.5953, 0.5743, 0.569], ["O", 0.9308, 0.5728, 0.6761], ["O", 0.0074, 0.8616, 0.8215], ["Al", 0.37, 0.3802, 0.6513], ["Al", 0.4137, 0.8298, 0.8319], ["O", 0.5707, 0.2717, 0.9571], ["O", 0.117, 0.8681, 0.6446], ["O", 0.3749, 0.3843, 0.9859], ["O", 0.3569, 0.9795, 0.8457], ["O", 0.2101, 0.3886, 0.6623], ["Al", 0.7999, 0.3461, 0.8584], ["O", 0.2142, 0.1974, 0.4827], ["Al", 0.9285, 0.7666, 0.8591], ["O", 0.7105, 0.4475, 0.637], ["O", 0.9449, 0.104, 0.8042], ["O", 0.3767, 0.8791, 0.4589], ["Al", 0.0277, 0.9513, 0.6821], ["O", 0.4193, 0.9841, 0.6117], ["Al", 0.4253, 0.1134, 0.8676], ["O", 0.7154, 0.5011, 0.9584], ["O", 0.7755, 0.8008, 0.8331], ["O", 0.2122, 0.5399, 0.9512], ["Al", 0.703, 0.9484, 0.5823], ["Al", 0.8226, 0.5653, 0.9191], ["Al", 0.5021, 0.5649, 0.8526], ["O", 0.4169, 0.2511, 0.8355], ["O", 0.5735, 0.7565, 0.9561], ["O", 0.2046, 0.1956, 0.7728], ["O", 0.817, 0.7029, 0.5693], ["O", 0.4193, 0.294, 0.7031], ["O", 0.0233, 0.2951, 0.5394], ["Al", 0.0525, 0.3646, 0.9044], ["Al", 0.3936, 0.6332, 0.6962], ["O", 0.5128, 0.2982, 0.5365], ["Er", 0.3801, 0.3513, 0.7726], ["O", 0.4946, 0.7262, 0.6281], ["O", 0.9482, 0.2826, 0.8691], ["O", 0.9393, 0.4981, 0.5792], ["O", 0.8732, 0.8774, 0.9894], ["Al", 0.1864, 0.7387, 0.5393], ["O", 0.8145, 0.3707, 0.8037], ["O", 0.8775, 0.3664, 0.4629], ["O", 0.5436, 0.8249, 0.795], ["O", 0.7403, 0.4804, 0.7269], ["O", 0.8692, 0.8765, 0.4567], ["O", 0.0707, 0.253, 0.9476], ["O", 0.0062, 0.0421, 0.4895], ["O", 0.3355, 0.4363, 0.5936], ["O", 0.3708, 0.3707, 0.4556], ["O", 0.8747, 0.9381, 0.6962], ["O", 0.6251, 0.0948, 0.5749], ["Al", 0.1828, 0.1356, 0.9214], ["O", 0.8783, 0.3603, 0.9907], ["O", 0.5765, 0.3436, 0.7637], ["O", 0.4926, 0.7234, 0.8674], ["O", 0.8239, 0.0407, 0.8868], ["O", 0.7163, 0.1923, 0.4846], ["O", 0.6717, 0.929, 0.6413], ["O", 0.0504, 0.7365, 0.9599], ["O", 0.2884, 0.8015, 0.5796], ["Al", 0.148, 0.14, 0.7211], ["Er", 0.019, 0.2988, 0.7894], ["Al", 0.3494, 0.356, 0.8743], ["O", 0.4916, 0.7792, 0.7095], ["O", 0.3242, 0.5439, 0.7385], ["Al", 0.5994, 0.572, 0.6281], ["Al", 0.599, 0.1611, 0.5207], ["Er", 0.6576, 0.8444, 0.9023], ["O", 0.6207, 0.5725, 0.8093], ["Er", 0.6318, 0.3304, 0.6925], ["O", 0.2745, 0.7834, 0.8083], ["O", 0.51, 0.0545, 0.4925], ["O", 0.4231, 0.0277, 0.7481], ["O", 0.0341, 0.7929, 0.5328], ["Al", 0.1915, 0.737, 0.6245], ["O", 0.1842, 0.3942, 0.8739], ["Al", 0.5244, 0.1048, 0.6202], ["O", 0.7897, 0.1809, 0.6833], ["O", 0.5443, 0.5114, 0.487], ["Er", 0.1274, 0.4001, 0.5938]]}, "structure_after_r2scan": {"lattice_angstrom": [[10.88, 0.0, 0.0], [0.0, 10.88, 0.0], [0.0, 0.0, 30.819]], "sites_fractional": [["Si", 0.9688, 0.9812, 0.4399], ["Si", 0.262, 0.2673, 0.44], ["Si", 0.9604, 0.487, 0.4464], ["Si", 0.2769, 0.7666, 0.4422], ["Si", 0.4677, 0.9894, 0.4447], ["Si", 0.7661, 0.2598, 0.4412], ["Si", 0.4747, 0.4698, 0.4407], ["Si", 0.7584, 0.7748, 0.4429], ["Si", 0.1167, 0.3847, 0.402], ["Si", 0.3681, 0.1258, 0.3966], ["Si", 0.1228, 0.8718, 0.4009], ["Si", 0.3789, 0.6239, 0.3981], ["Si", 0.6229, 0.3698, 0.3979], ["Si", 0.8739, 0.1265, 0.3954], ["Si", 0.6176, 0.8843, 0.4006], ["Si", 0.8634, 0.6281, 0.3995], ["Si", 0.0025, 0.2539, 0.3539], ["Si", 0.2448, 0.997, 0.3537], ["Si", 0.9994, 0.7467, 0.3548], ["Si", 0.2468, 0.502, 0.3546], ["Si", 0.4997, 0.2457, 0.3529], ["Si", 0.7456, 0.0001, 0.3533], ["Si", 0.5027, 0.7516, 0.3541], ["Si", 0.7461, 0.4983, 0.3537], ["Si", 0.125, 0.125, 0.3089], ["Si", 0.375, 0.375, 0.3089], ["Si", 0.125, 0.625, 0.3089], ["Si", 0.375, 0.875, 0.3089], ["Si", 0.625, 0.125, 0.3089], ["Si", 0.875, 0.375, 0.3089], ["Si", 0.625, 0.625, 0.3089], ["Si", 0.875, 0.875, 0.3089], ["Si", 0.0, 0.0, 0.2648], ["Si", 0.25, 0.25, 0.2648], ["Si", 0.0, 0.5, 0.2648], ["Si", 0.25, 0.75, 0.2648], ["Si", 0.5, 0.0, 0.2648], ["Si", 0.75, 0.25, 0.2648], ["Si", 0.5, 0.5, 0.2648], ["Si", 0.75, 0.75, 0.2648], ["Si", 0.125, 0.375, 0.2206], ["Si", 0.375, 0.125, 0.2206], ["Si", 0.125, 0.875, 0.2206], ["Si", 0.375, 0.625, 0.2206], ["Si", 0.625, 0.375, 0.2206], ["Si", 0.875, 0.125, 0.2206], ["Si", 0.625, 0.875, 0.2206], ["Si", 0.875, 0.625, 0.2206], ["Si", 0.0, 0.25, 0.1765], ["Si", 0.25, 0.0, 0.1765], ["Si", 0.0, 0.75, 0.1765], ["Si", 0.25, 0.5, 0.1765], ["Si", 0.5, 0.25, 0.1765], ["Si", 0.75, 0.0, 0.1765], ["Si", 0.5, 0.75, 0.1765], ["Si", 0.75, 0.5, 0.1765], ["Si", 0.125, 0.125, 0.1324], ["Si", 0.375, 0.375, 0.1324], ["Si", 0.125, 0.625, 0.1324], ["Si", 0.375, 0.875, 0.1324], ["Si", 0.625, 0.125, 0.1324], ["Si", 0.875, 0.375, 0.1324], ["Si", 0.625, 0.625, 0.1324], ["Si", 0.875, 0.875, 0.1324], ["Si", 0.002, 0.0002, 0.0876], ["Si", 0.2524, 0.2479, 0.0864], ["Si", 0.0021, 0.4996, 0.087], ["Si", 0.253, 0.7447, 0.0874], ["Si", 0.5001, 0.0049, 0.0878], ["Si", 0.7549, 0.2432, 0.0872], ["Si", 0.499, 0.5051, 0.0878], ["Si", 0.75, 0.7459, 0.0877], ["Si", 0.133, 0.3796, 0.0418], ["Si", 0.3791, 0.1267, 0.0397], ["Si", 0.1275, 0.8722, 0.0454], ["Si", 0.3808, 0.6288, 0.0389], ["Si", 0.6229, 0.3716, 0.0477], ["Si", 0.8825, 0.1207, 0.0388], ["Si", 0.6266, 0.8777, 0.0459], ["Si", 0.8758, 0.6218, 0.0415], ["Si", 0.9991, 0.2674, 0.997], ["Si", 0.2714, 0.9724, 0.0009], ["Si", 0.9814, 0.7745, 0.0009], ["Si", 0.2702, 0.4874, 0.995], ["Si", 0.4828, 0.2841, 0.9985], ["Si", 0.7671, 0.973, 0.9992], ["Si", 0.4912, 0.7807, 0.9978], ["Si", 0.7742, 0.4587, 0.0045], ["O", 0.3788, 0.876, 0.9844], ["O", 0.1979, 0.02, 0.9588], ["Er", 0.191, 0.5855, 0.817], ["O", 0.5545, 0.1046, 0.6729], ["Al", 0.4087, 0.1205, 0.7014], ["O", 0.4702, 0.5002, 0.6619], ["O", 0.3637, 0.4848, 0.8259], ["Al", 0.9716, 0.9412, 0.5341], ["O", 0.0869, 0.4744, 0.7727], ["O", 0.8353, 0.961, 0.5594], ["O", 0.103, 0.0681, 0.8712], ["O", 0.0608, 0.6591, 0.8679], ["Al", 0.439, 0.83, 0.5865], ["O", 0.3217, 0.1892, 0.9011], ["O", 0.0932, 0.0239, 0.5584], ["Al", 0.6711, 0.6968, 0.541], ["Al", 0.6728, 0.7142, 0.7926], ["O", 0.9683, 0.5338, 0.4992], ["Er", 0.2059, 0.0394, 0.6139], ["O", 0.7393, 0.4686, 0.8774], ["Er", 0.1243, 0.5079, 0.7034], ["Al", 0.9508, 0.6412, 0.5509], ["Al", 0.6916, 0.0957, 0.9051], ["O", 0.2413, 0.6506, 0.6664], ["O", 0.7012, 0.2504, 0.8895], ["Al", 0.1098, 0.1591, 0.5241], ["Al", 0.9487, 0.0955, 0.8571], ["O", 0.5847, 0.8326, 0.5587], ["Al", 0.6854, 0.4327, 0.7757], ["Al", 0.8947, 0.3925, 0.5266], ["O", 0.09, 0.9761, 0.7337], ["Al", 0.862, 0.4624, 0.629], ["Er", 0.8636, 0.9205, 0.7688], ["O", 0.238, 0.6988, 0.4873], ["O", 0.6668, 0.9533, 0.7342], ["O", 0.2612, 0.1037, 0.6799], ["O", 0.8261, 0.7095, 0.9013], ["O", 0.6978, 0.0039, 0.9528], ["O", 0.7006, 0.7164, 0.4862], ["Er", 0.168, 0.9615, 0.8055], ["Al", 0.9352, 0.2087, 0.6702], ["Al", 0.6238, 0.3773, 0.9183], ["O", 0.9543, 0.3316, 0.6359], ["Al", 0.7899, 0.6083, 0.7031], ["Al", 0.5167, 0.8987, 0.7438], ["Al", 0.0864, 0.6105, 0.9236], ["O", 0.491, 0.4329, 0.8898], ["O", 0.0356, 0.0881, 0.6553], ["O", 0.4368, 0.243, 0.6173], ["O", 0.2277, 0.2109, 0.5694], ["Al", 0.3695, 0.2926, 0.5667], ["O", 0.0156, 0.2429, 0.7186], ["Al", 0.5949, 0.4365, 0.5309], ["Al", 0.7226, 0.018, 0.6849], ["O", 0.5596, 0.0279, 0.8819], ["Al", 0.5906, 0.7879, 0.6617], ["O", 0.7408, 0.3842, 0.5354], ["O", 0.6858, 0.6607, 0.6624], ["O", 0.115, 0.6314, 0.5799], ["O", 0.9713, 0.4887, 0.9187], ["O", 0.7765, 0.7102, 0.7479], ["O", 0.5883, 0.5681, 0.567], ["O", 0.9246, 0.5607, 0.6735], ["O", 0.0015, 0.8504, 0.8169], ["Al", 0.3594, 0.3725, 0.6484], ["Al", 0.4079, 0.816, 0.8289], ["O", 0.5656, 0.2655, 0.955], ["O", 0.1123, 0.8603, 0.6425], ["O", 0.3734, 0.3809, 0.9832], ["O", 0.3518, 0.9673, 0.8408], ["O", 0.1995, 0.381, 0.6603], ["Al", 0.7988, 0.3335, 0.8553], ["O", 0.2113, 0.1986, 0.4825], ["Al", 0.9227, 0.7566, 0.8551], ["O", 0.7015, 0.4365, 0.635], ["O", 0.9447, 0.0928, 0.8001], ["O", 0.3711, 0.8775, 0.4569], ["Al", 0.0228, 0.9425, 0.6805], ["O", 0.4082, 0.9791, 0.6081], ["Al", 0.4216, 0.101, 0.8627], ["O", 0.7138, 0.4918, 0.9552], ["O", 0.7717, 0.793, 0.8282], ["O", 0.2088, 0.5335, 0.9491], ["Al", 0.6947, 0.9427, 0.5797], ["Al", 0.8198, 0.5545, 0.9155], ["Al", 0.4994, 0.5525, 0.8489], ["O", 0.4143, 0.2397, 0.831], ["O", 0.5687, 0.7503, 0.9541], ["O", 0.2009, 0.1965, 0.7688], ["O", 0.8096, 0.6955, 0.5677], ["O", 0.4125, 0.2865, 0.7001], ["O", 0.0152, 0.2881, 0.5375], ["Al", 0.0517, 0.3549, 0.9012], ["Al", 0.3857, 0.6246, 0.693], ["O", 0.5037, 0.2934, 0.5344], ["Er", 0.3748, 0.3417, 0.7691], ["O", 0.4861, 0.7203, 0.6253], ["O", 0.9496, 0.2718, 0.8647], ["O", 0.9323, 0.4892, 0.5773], ["O", 0.8725, 0.8711, 0.9861], ["Al", 0.1775, 0.732, 0.5365], ["O", 0.8102, 0.3559, 0.8002], ["O", 0.8721, 0.3634, 0.4609], ["O", 0.5359, 0.8119, 0.7913], ["O", 0.7327, 0.4691, 0.7234], ["O", 0.8673, 0.8762, 0.4556], ["O", 0.0691, 0.244, 0.9448], ["O", 0.0048, 0.0406, 0.4874], ["O", 0.3199, 0.4282, 0.5907], ["O", 0.3655, 0.371, 0.4538], ["O", 0.8699, 0.934, 0.6964], ["O", 0.6167, 0.0893, 0.5728], ["Al", 0.1806, 0.1236, 0.9184], ["O", 0.8791, 0.3573, 0.9875], ["O", 0.5699, 0.3335, 0.7599], ["O", 0.4897, 0.7111, 0.8642], ["O", 0.8218, 0.0291, 0.8802], ["O", 0.71, 0.1881, 0.4823], ["O", 0.6677, 0.92, 0.6391], ["O", 0.0428, 0.7272, 0.9566], ["O", 0.2805, 0.793, 0.5771], ["Al", 0.1437, 0.1323, 0.719], ["Er", 0.0142, 0.2883, 0.7853], ["Al", 0.3474, 0.3431, 0.8705], ["O", 0.4835, 0.7702, 0.7062], ["O", 0.317, 0.5328, 0.7348], ["Al", 0.5917, 0.5626, 0.6255], ["Al", 0.5926, 0.1576, 0.5186], ["Er", 0.6513, 0.8313, 0.901], ["O", 0.6181, 0.5613, 0.8058], ["Er", 0.6235, 0.3204, 0.6896], ["O", 0.2659, 0.7683, 0.807], ["O", 0.5034, 0.0512, 0.4908], ["O", 0.4133, 0.0175, 0.7441], ["O", 0.0253, 0.7862, 0.5302], ["Al", 0.1838, 0.7283, 0.6217], ["O", 0.1836, 0.3881, 0.8706], ["Al", 0.5134, 0.1002, 0.6169], ["O", 0.7792, 0.173, 0.6807], ["O", 0.5378, 0.5104, 0.4855], ["Er", 0.1161, 0.388, 0.5921]]}, "definitions": "The barrier for holes is the channel's valence edge less the insulator's, and that for electrons is the insulator's conduction edge less the channel's. By our own rule, the glass's valence edge passes over one filled level for every 20 anions, which in oxides usually puts it 0.2 to 0.7 eV under the highest, and with nitrogen can put it further. Its conduction edge passes over up to as many empty levels that are spread over fewer than ten atoms.", "run_times": ["r²SCAN and HSE06 on the channel's crystal in our DFT code (8 atoms): 26 s on 16 vCPUs (Intel Xeon).", "melt, quench and vibrations of the glass with PET-MAD, 6 runs (115 atoms): 2,138 to 3,420 s each on 4 vCPUs (AMD EPYC).", "r²SCAN relaxation of the glass in our DFT code, 6 runs (115 atoms): 118 to 234 s each on 16 vCPUs (AMD EPYC, Intel Xeon).", "levels of the glass in our DFT code, once with HSE06 and twice with dielectric-dependent PBE0, 6 runs (115 atoms): 159 to 412 s each on 16 vCPUs (AMD EPYC, Intel Xeon).", "melt and quench of the insulator on the channel with PET-MAD, 10 runs (229 atoms): 986 to 1,434 s each on 16 vCPUs (AMD EPYC).", "r²SCAN relaxation of the stack in our DFT code, 10 runs (229 atoms): 98 to 187 s each on 16 vCPUs (AMD EPYC, Intel Xeon)."]}